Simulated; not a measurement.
{"material": "amorphous SiO₂/largely crystalline HfO₂ with an oxide layer of 50% Al and 50% La", "family": "dipole layers between amorphous silica and largely crystalline hafnia", "design": {"dopant": "Al", "codopant": "La", "share": 50}, "added_cations_1e14_per_cm2": {"Al": 3.63, "La": 3.63}, "method": "Learned potentials made this structure. NEP89 quenched the two films, and PET-MAD relaxed them, and then, with every mass set to 25 u, melted the middle of the stack at 5000 K, held it at 3200 K for 4.5 ps, cooled it to 1400 K in 9 ps and then to 100 K, and relaxed it. r²SCAN at 500 eV (PAW, Γ point, dipole correction) then relaxed it for up to 12 steps, towards 0.12 eV/Å. Atoms tagged 0 stayed where the potentials put them, and those tagged 2 moved as one body. The undoped stacks' and crystalline oxides' values were calculated beforehand in the DFT code, with the same PAW files. A threshold shift is the vacuum step of a blank, which is the same stack with a layer of HfO₂, less this stack's.", "check_against_measurements": "This method missed its check: for six elements, differences between mean shifts were 0.32 V off, where 0.25 was allowed and predicting no change gives 0.44. That supports a large change's direction, and not its size. The other quantities are unchecked. Measured with Al alone, in other stacks: +40 mV for each 10¹⁴/cm² (Suarez-Segovia et al., IEEE Electron Device Letters), and +0.12 V for 0.56 nm of its oxide (Zheng et al., IEEE Transactions on Electron Devices, 2022).", "limits": "There is no silicon channel, gate metal or fixed charge, and the layer was put at the interface by hand. The potentials have no explicit long-range electrostatics. PET-MAD's energies favour large dipoles more than r²SCAN's do, so it probably exaggerates differences between layers. The slab's free faces can set its gap. The melt's height is fixed by an assumed volume for each oxide, which the added thickness mostly repeats.", "note": "This is one small glass. Its step scatters from glass to glass by 0.6 to 1.2 V, depending on the layer, so only the mean of many is a prediction. A state's shares are as the DFT code divides it among the atoms, and another division would give other shares.", "zero_of_the_shifts": "The blank only adds HfO₂ to HfO₂, which should shift nothing, yet its vacuum step lies 0.26 ± 0.05 V from that of the stack with no layer, for an unknown cause. So the zero of these shifts is unsure by about that much, and those from the blank were mostly more negative than the measured ones.", "threshold_shift_of_all_cells_V": {"mean": -0.405, "standard_error": 0.08, "cells": 128, "mean_from_the_stack_with_no_layer": -0.14}, "r2SCAN": {"vacuum_step_hafnia_less_silica_eV": -2.015, "slab_gap_eV": 4.112, "highest_filled_state_shares": {"O": 0.92, "Si": 0.02, "Hf": 0.01, "Al": 0.0, "La": 0.05}, "lowest_empty_state_shares": {"O": 0.39, "Si": 0.0, "Hf": 0.6, "Al": 0.0, "La": 0.01}, "threshold_shift_V": 0.071, "largest_force_left_eV_per_angstrom": 0.159, "dopants": {"Al": {"effective_coordination_number": 4.37, "oxygen_bond_angstrom": 1.814, "share_of_its_oxygens_on_Si": 0.14, "share_of_its_oxygens_on_Hf": 0.71}, "La": {"effective_coordination_number": 5.16, "oxygen_bond_angstrom": 2.435, "share_of_its_oxygens_on_Si": 0.39, "share_of_its_oxygens_on_Hf": 0.61}}, "Si_O_Si_bridges": 44, "oxygens_on_one_Si": 8, "O_O_bonds": 0}, "structure_from_the_learned_potentials": {"cell_angstrom": [10.5, 10.5, 29.0], "elements": "O O O O O Si Si O Si Si Si Si O O O O O O Si O O O Si O Si Si O Si Si O O O O O O Si O O O O Si O O O O Si Si Si O O O Si Si Si O O O O O O O Si O O O Si O O Si Si O O Hf Hf O Hf Hf O Hf O O O O O Hf O O O O Hf O O Hf Hf Hf Hf Hf O Hf O O Hf Hf O O O O O O O O Hf O O Hf O Hf O O O O O Hf O O Hf O O O O O Hf O O O O Hf O Hf O O O Hf O O Al La O O O Al La O O Al O La O O La O Al O O", "tags": "11100010101011010011110001001100010111001110101101010011110111000111000021212112221112111112212111112221211122222222222121111112212221112112122211111111111111111111", "positions_angstrom": [[7.425, 0.449, 9.839], [1.42, 7.686, 9.813], [0.974, 6.77, 16.029], [3.056, 2.138, 5.244], [9.836, 2.84, 7.537], [6.588, 8.017, 8.494], [9.548, 7.111, 12.341], [6.633, 6.939, 7.29], [2.863, 8.222, 9.309], [5.746, 5.693, 6.802], [6.656, 3.604, 11.03], [9.728, 3.36, 5.983], [9.951, 8.671, 12.724], [2.698, 4.692, 15.547], [7.892, 8.933, 8.339], [2.53, 10.471, 11.251], [4.562, 0.267, 6.412], [6.863, 2.815, 7.477], [6.839, 6.516, 11.229], [2.264, 2.57, 11.321], [7.836, 2.543, 11.276], [6.56, 7.467, 9.982], [1.737, 2.535, 6.078], [1.404, 1.349, 7.154], [3.181, 6.99, 6.657], [0.729, 6.221, 9.993], [0.522, 5.616, 8.486], [4.098, 9.515, 7.278], [9.696, 10.036, 11.892], [5.842, 0.955, 11.987], [2.936, 9.624, 8.43], [5.341, 8.984, 8.167], [10.031, 4.957, 6.108], [0.289, 0.726, 12.083], [1.696, 6.51, 6.256], [1.47, 1.179, 11.034], [3.784, 8.362, 10.622], [3.469, 4.831, 12.431], [3.284, 7.019, 8.292], [5.412, 4.876, 8.163], [3.121, 9.084, 11.939], [0.714, 1.468, 9.614], [7.262, 5.052, 10.65], [1.871, 3.975, 6.846], [5.884, 3.787, 12.462], [6.883, 3.196, 5.882], [2.118, 4.046, 11.976], [2.467, 3.289, 14.72], [3.531, 8.483, 6.155], [1.498, 3.664, 13.449], [0.426, 2.668, 5.122], [5.0, 5.067, 12.9], [5.512, 3.273, 8.277], [0.095, 1.511, 8.11], [9.902, 6.607, 10.831], [7.91, 7.094, 12.29], [1.43, 5.056, 10.916], [10.17, 6.15, 13.454], [6.562, 4.777, 5.753], [4.166, 9.331, 13.156], [9.6, 9.614, 10.323], [8.605, 10.1, 9.134], [9.449, 0.382, 8.012], [4.343, 6.039, 6.077], [8.344, 2.953, 5.275], [7.292, 0.996, 11.361], [5.651, 3.024, 9.869], [5.457, 6.371, 12.051], [0.892, 5.282, 6.948], [4.426, 1.811, 6.035], [4.299, 2.592, 7.458], [5.72, 2.302, 5.187], [7.345, 1.888, 23.448], [7.367, 8.861, 19.65], [2.092, 0.744, 23.867], [0.154, 7.376, 19.867], [3.844, 1.895, 23.447], [8.872, 4.376, 20.227], [1.65, 5.269, 17.226], [2.089, 5.998, 23.875], [0.342, 3.148, 21.869], [9.092, 8.438, 23.817], [5.998, 7.233, 19.642], [7.126, 3.612, 18.376], [3.891, 3.367, 19.673], [5.597, 0.744, 23.871], [5.639, 9.785, 20.278], [2.044, 7.064, 20.318], [3.765, 0.464, 17.483], [7.448, 2.327, 19.769], [6.746, 6.077, 17.254], [0.339, 5.673, 22.06], [3.84, 7.148, 23.445], [6.996, 7.865, 16.152], [9.092, 9.806, 22.338], [7.577, 0.668, 16.689], [7.182, 5.621, 19.168], [5.416, 4.728, 20.146], [0.4, 0.176, 19.46], [9.699, 1.897, 19.65], [9.09, 5.996, 23.878], [0.341, 1.891, 23.448], [5.593, 9.809, 22.342], [7.63, 8.933, 17.652], [5.592, 6.0, 23.874], [9.21, 9.659, 20.256], [8.825, 7.275, 15.582], [1.626, 2.241, 15.697], [7.344, 0.423, 22.05], [5.591, 3.186, 23.822], [9.093, 3.183, 23.83], [2.091, 9.812, 22.339], [2.089, 8.439, 23.811], [0.341, 8.399, 21.858], [7.342, 7.145, 23.447], [0.341, 0.426, 22.052], [9.092, 4.555, 22.356], [7.351, 3.146, 21.869], [5.588, 8.44, 23.817], [2.394, 9.063, 15.862], [3.843, 8.4, 21.859], [2.521, 1.743, 19.436], [0.224, 3.686, 19.719], [2.124, 4.264, 20.274], [0.987, 0.571, 17.625], [3.933, 0.159, 19.551], [2.097, 9.946, 20.284], [7.347, 8.395, 21.861], [3.841, 5.672, 22.062], [0.318, 8.742, 18.473], [3.845, 0.426, 22.055], [5.592, 4.56, 22.352], [2.094, 3.186, 23.822], [9.302, 1.488, 16.242], [8.576, 7.069, 19.637], [7.168, 9.812, 15.284], [0.34, 7.147, 23.444], [7.442, 0.661, 18.726], [3.877, 7.031, 19.695], [9.091, 0.739, 23.868], [0.908, 3.259, 17.827], [7.344, 5.672, 22.061], [2.089, 4.559, 22.351], [3.844, 3.148, 21.865], [3.598, 3.217, 17.67], [10.017, 6.034, 15.178], [3.177, 7.293, 14.453], [6.301, 1.923, 15.943], [4.96, 8.336, 16.015], [0.317, 5.625, 18.779], [3.752, 9.242, 16.938], [5.258, 0.629, 14.066], [3.921, 2.638, 14.508], [10.214, 4.445, 15.897], [10.481, 2.768, 16.313], [3.334, 5.94, 18.113], [5.346, 4.004, 16.301], [3.812, 8.718, 18.633], [2.108, 8.048, 12.659], [0.219, 9.158, 16.207], [5.125, 5.498, 14.445], [2.37, 1.799, 17.521], [5.269, 1.881, 19.83], [8.277, 0.158, 12.356]]}, "structure_after_r2SCAN": {"cell_angstrom": [10.5, 10.5, 29.0], "elements": "O O O O O Si Si O Si Si Si Si O O O O O O Si O O O Si O Si Si O Si Si O O O O O O Si O O O O Si O O O O Si Si Si O O O Si Si Si O O O O O O O Si O O O Si O O Si Si O O Hf Hf O Hf Hf O Hf O O O O O Hf O O O O Hf O O Hf Hf Hf Hf Hf O Hf O O Hf Hf O O O O O O O O Hf O O Hf O Hf O O O O O Hf O O Hf O O O O O Hf O O O O Hf O Hf O O O Hf O O Al La O O O Al La O O Al O La O O La O Al O O", "tags": "11100010101011010011110001001100010111001110101101010011110111000111000021212112221112111112212111112221211122222222222121111112212221112112122211111111111111111111", "positions_angstrom": [[7.392, 0.545, 9.81], [1.292, 7.746, 9.663], [-0.018, 6.639, 16.149], [3.056, 2.138, 5.244], [9.836, 2.84, 7.537], [6.588, 8.017, 8.494], [9.355, 7.212, 12.323], [6.633, 6.939, 7.29], [2.786, 8.218, 9.267], [5.746, 5.693, 6.802], [6.358, 3.612, 11.139], [9.728, 3.36, 5.983], [9.707, 8.769, 12.791], [1.754, 4.734, 15.445], [7.892, 8.933, 8.339], [2.33, 10.446, 11.311], [4.562, 0.267, 6.412], [6.863, 2.815, 7.477], [6.633, 6.528, 11.252], [2.159, 2.569, 11.412], [7.5, 2.549, 11.489], [6.456, 7.439, 9.963], [1.737, 2.535, 6.078], [1.404, 1.349, 7.154], [3.181, 6.99, 6.657], [0.611, 6.295, 9.961], [0.522, 5.616, 8.486], [4.098, 9.515, 7.278], [9.512, 10.114, 11.907], [5.571, 0.791, 11.822], [2.936, 9.624, 8.43], [5.341, 8.984, 8.167], [10.031, 4.957, 6.108], [0.108, 0.803, 12.111], [1.696, 6.51, 6.256], [1.325, 1.199, 11.076], [3.61, 8.339, 10.643], [3.066, 4.942, 12.557], [3.284, 7.019, 8.292], [5.412, 4.876, 8.163], [2.77, 8.948, 11.906], [0.652, 1.509, 9.634], [7.044, 5.029, 10.79], [1.871, 3.975, 6.846], [5.42, 3.834, 12.479], [6.883, 3.196, 5.882], [1.821, 4.076, 11.941], [1.566, 3.308, 14.63], [3.531, 8.483, 6.155], [0.866, 3.753, 13.221], [0.426, 2.668, 5.122], [4.628, 5.197, 12.921], [5.512, 3.273, 8.277], [0.095, 1.511, 8.11], [9.801, 6.702, 10.838], [7.725, 7.155, 12.25], [1.264, 5.065, 10.816], [9.88, 6.328, 13.555], [6.562, 4.777, 5.753], [3.604, 9.159, 13.263], [9.509, 9.658, 10.351], [8.555, 10.145, 9.126], [9.449, 0.382, 8.012], [4.343, 6.039, 6.077], [8.344, 2.953, 5.275], [7.065, 0.978, 11.35], [5.514, 3.017, 9.873], [5.223, 6.415, 12.042], [0.892, 5.282, 6.948], [4.426, 1.811, 6.035], [4.299, 2.592, 7.458], [5.72, 2.302, 5.187], [6.055, 1.872, 23.251], [6.11, 8.832, 19.422], [0.802, 0.729, 23.67], [-1.1, 7.272, 19.654], [2.554, 1.879, 23.25], [7.613, 4.369, 20.041], [0.663, 5.094, 17.23], [0.799, 5.982, 23.678], [-0.949, 3.132, 21.672], [7.802, 8.422, 23.62], [4.744, 7.176, 19.498], [5.87, 3.542, 18.199], [2.631, 3.445, 19.48], [4.306, 0.728, 23.674], [4.354, 9.741, 20.081], [0.77, 7.008, 20.184], [2.619, 0.446, 17.279], [6.082, 2.228, 19.584], [5.675, 6.005, 17.153], [-0.951, 5.658, 21.864], [2.549, 7.132, 23.248], [5.881, 7.672, 15.899], [7.802, 9.79, 22.142], [6.52, 0.467, 16.491], [5.964, 5.576, 19.077], [4.269, 4.608, 20.037], [-0.876, 0.108, 19.242], [8.439, 1.837, 19.41], [7.799, 5.98, 23.681], [-0.949, 1.875, 23.251], [4.303, 9.793, 22.145], [6.44, 8.806, 17.433], [4.301, 5.984, 23.678], [7.892, 9.679, 20.069], [7.837, 7.178, 15.4], [0.599, 2.266, 15.495], [6.054, 0.407, 21.853], [4.301, 3.171, 23.625], [7.802, 3.167, 23.634], [0.801, 9.796, 22.142], [0.798, 8.423, 23.614], [-0.949, 8.384, 21.661], [6.052, 7.129, 23.25], [-0.949, 0.41, 21.856], [7.801, 4.539, 22.159], [6.061, 3.13, 21.672], [4.298, 8.425, 23.62], [1.32, 8.996, 15.608], [2.552, 8.384, 21.662], [1.352, 1.75, 19.229], [-1.076, 3.618, 19.512], [0.816, 4.192, 20.081], [-0.132, 0.489, 17.442], [2.678, 0.171, 19.352], [0.825, 9.956, 20.096], [6.056, 8.379, 21.664], [2.551, 5.657, 21.865], [-0.981, 8.702, 18.316], [2.555, 0.41, 21.858], [4.302, 4.545, 22.156], [0.803, 3.17, 23.626], [8.251, 1.321, 16.041], [7.33, 7.044, 19.53], [6.079, 9.663, 15.061], [-0.95, 7.131, 23.248], [6.15, 0.575, 18.511], [2.638, 7.158, 19.639], [7.8, 0.724, 23.672], [-0.294, 3.165, 17.632], [6.054, 5.656, 21.864], [0.799, 4.543, 22.154], [2.553, 3.132, 21.668], [2.37, 3.226, 17.471], [9.115, 5.985, 15.112], [2.168, 7.122, 14.388], [5.342, 1.802, 15.743], [3.847, 8.158, 16.013], [-0.9, 5.538, 18.577], [2.632, 9.219, 16.736], [4.464, 0.724, 13.724], [3.023, 2.647, 14.478], [9.093, 4.314, 15.566], [9.381, 2.676, 16.052], [2.268, 5.711, 18.281], [4.407, 3.891, 16.208], [2.496, 8.709, 18.436], [1.656, 7.878, 12.355], [-0.854, 9.063, 16.004], [4.674, 5.644, 14.474], [1.213, 1.752, 17.333], [4.006, 1.875, 19.646], [8.075, 0.183, 12.345]]}, "run_times": ["melt and quench of 2 cells with the learned potential PET-MAD, 64 runs (164 atoms): 2,289 to 4,539 s each on 4 vCPUs (AMD EPYC, Intel Xeon).", "r²SCAN relaxation, 128 runs (164 atoms): 127 to 995 s each on 16 vCPUs (AMD EPYC, Intel Xeon).", "HSE06 single point, 4 runs (164 atoms): 463 to 758 s each on 16 vCPUs (AMD EPYC)."]}